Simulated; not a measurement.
{"formula": "BaLa5Zn4", "space_group": "P4/mmm", "property": "a calculation that gave no result", "of": {"calculation": "magnetocrystalline anisotropy", "settings": {"functional": "r2SCAN", "self-consistent": false}}, "method": {"name": "magnetocrystalline anisotropy, for the crystal as relaxed in r²SCAN", "program": "dft"}, "caution": "The crystal's structure or ground state is in some doubt; see the notes after the results.", "structure": {"cell": {"a": 3.81, "c": 21.323}, "sites": [["Ba", "1a", 0, 0, 0], ["La", "1d", 0.5, 0.5, 0.5], ["La", "2h", 0.5, 0.5, 0.1619], ["La", "2h", 0.5, 0.5, 0.3264], ["Zn", "2g", 0, 0, 0.2403], ["Zn", "2g", 0, 0, 0.4128]], "relaxed_in": "r²SCAN", "starting_structure": "a calculated one from the Alexandria database"}, "ground_state": {"method": "r²SCAN", "program": "dft", "energy_above_hull_meV_per_atom": 39, "magnetic_order": "ferromagnetic", "kind_of_order_is_decided_in_this_method": false}, "notes_on_the_results": {"notes": ["The anisotropy is not settled, since the spins' response to spin–orbit coupling could not be solved.", "The remaining notes are on the crystal's structure and ground state.", "The magnetic order is undecided, since the lowest states are too close to rank with confidence. DFT often gives a metal weak moments that the real one lacks, so this one's may not be real."]}, "run_times": {"this_calculation": ["r²SCAN single point with force-theorem magnetic anisotropy, stopped by an error (10 atoms, 162 k-points, spin-polarised): 2.1 min on 16 vCPUs (AMD EPYC)."]}}